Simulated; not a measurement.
{"formula": "Ag5SbS4", "space_group": "Cmc2_1", "property": "point defect", "of": {"defect": "Sb on S's site", "site": ["S", "4a", 0, 0.4843, 0.9713]}, "method": {"name": "HSE06 supercell at one k-point, with the atoms held where r²SCAN left them after a search in PBEsol, and corrected for its size", "program": "VASP 6.6.1, with our DFT code for the band gap and the permittivities, and pydefect 0.10.1 for the correction"}, "notes": ["Only the nearest neighbours are listed, so longer bonds may be left out.", "The remaining notes are on the crystal's structure and ground state.", "r²SCAN puts Cu's and Ag's filled d levels too high, so such a compound's gap is typically 0.6 to 1.1 eV too narrow, and can close."], "caution": "Some of these results are doubtful; see the notes after them.", "values": {"host_band_gap_eV": 1.56, "stable_charges": null, "transition_levels": [{"charges": "+1/0", "above_valence_band_eV": null, "below_conduction_band_eV": null}, {"charges": "0/-1", "above_valence_band_eV": null, "below_conduction_band_eV": null}]}, "structure": {"cell": {"a": 7.79, "b": 12.387, "c": 8.811}, "sites": [["Ag", "4a", 0, 0.1426, 0], ["Ag", "8b", 0.1927, 0.0592, 0.3485], ["Ag", "8b", 0.1845, 0.3776, 0.161], ["Sb", "4a", 0, 0.3267, 0.5645], ["S", "4a", 0, 0.0254, 0.6522], ["S", "4a", 0, 0.4843, 0.9713], ["S", "8b", 0.2318, 0.2659, 0.3974]], "relaxed_in": "r²SCAN", "starting_structure": "a measured one from the Crystallography Open Database"}, "ground_state": {"method": "r²SCAN", "program": "our DFT code", "energy_above_hull_meV_per_atom": 8, "magnetic_order": "none"}, "notes_on_the_results": {"notes": ["Charges from +1 to −1 were calculated, in a supercell of 60 atoms whose images lie 11.5 Å apart. There, at one mean-value k-point, away from Γ, VASP relaxed twelve defect structures with PBEsol, and then, with r²SCAN, the best at each charge that the defect held. A relaxation stops, often at its first step in the second functional, once it is predicted to gain under 4 meV more in the first or 8 meV in the second, and that gain is counted. One that runs out of steps may have up to 50 meV left. The size correction (after Kumagai and Oba) uses a static permittivity taken as 15.2 to 19.0 by axis. In our DFT code's perturbation theory with r²SCAN a polar vibration is too near zero in frequency to fix the permittivity, and that vibration is taken as real and very soft. Of three sites it is on the one that is lowest at a charge of −1, by 0.12 and 0.32 eV in PBEsol. Its other charges were started only there, and on another site its levels may differ.", "VASP then ran HSE06 on three of the defect's structures and on the perfect cell, with the atoms held. Those are the states that were stable in r²SCAN or might become so, and the hybrid hasn't tested any other charge. The valence-band top is the perfect cell's highest level, moved by r²SCAN's step from its k-point to the true top, and the gap of 1.6 eV is HSE06's by our DFT code. These values leave out spin–orbit coupling, which narrows the ground state's gap by 0.03 eV.", "A carrier is widely spread in the hybrid. In so small a cell its exchange with itself and the size correction then make its level too deep, so that isn't settled. In our tests such acceptors came out 0.15 to 0.35 eV deeper than measured.", "As the Fermi level rises through the gap, the defect's charge seems to go from +1 to 0, then −1. (+1/0) isn't settled, and came out 0.38 eV above the valence-band top and 1.18 eV below the conduction-band bottom. (0/−1) isn't settled, and came out 0.64 eV above the valence-band top and 0.91 eV below the conduction-band bottom.", "Counting from the valence-band top, the study from r²SCAN's energies, in the same gap, has (+1/0) at 0.19 eV; (0/−1) at 0.40 eV.", "At a charge of −1, it has 6 Ag at 2.72 to 3.27 Å and 1 Sb at 2.78 Å, where S had 1 Sb at 2.48 Å and 4 Ag at 2.57 to 2.68 Å. At a charge of 0, with one unpaired electron, it has 6 Ag at 2.70 to 3.24 Å and 1 Sb at 2.85 Å, where S had 1 Sb at 2.48 Å and 4 Ag at 2.57 to 2.68 Å. At a charge of +1, it has 6 Ag at 2.69 to 3.26 Å and 1 Sb at 2.82 Å, where S had 1 Sb at 2.48 Å and 4 Ag at 2.57 to 2.68 Å.", "At a charge of +1 and 0 a carrier has a wide orbital, which in so small a cell gains up to 0.10 eV too much by exchange with itself, so it may be bound that much less."], "on_the_method": {"known_error": "This sort of defect wasn't checked systematically, but donors' levels deeper than 0.1 eV were 0.3 eV from measured ones on average, and anion vacancies' 0.5 eV."}}, "run_times": {"this_property": ["Our DFT code, r²SCAN single point (20 atoms, 36 k-points): 21 s on 4 vCPUs (AMD EPYC).", "Our DFT code, HSE06 single point with band energies (20 atoms, 45 k-points, bands at 1 k-point): 5.5 min on 16 vCPUs (AMD EPYC).", "Our DFT code, r²SCAN single point with band energies (20 atoms, 48 k-points, bands at 4 k-points): 32 s on 4 vCPUs (AMD EPYC).", "Our DFT code, r²SCAN DFPT Γ-point phonons, permittivity and Born charges with their ground state (20 atoms, 60 k-points, further k-points of its own for the field's response): 5.0 min on 16 vCPUs (AMD EPYC).", "Our DFT code, r²SCAN DFPT Γ-point phonons with their ground state (20 atoms, 240 k-points): 7.7 min on 16 vCPUs (AMD EPYC).", "pydefect, finite-size charge corrections, 14 runs: 2 s each on 4 vCPUs, summing to 28 s.", "Its runs, timed or not, include those on the perfect crystal, and the semilocal search for the defect's structures."]}}